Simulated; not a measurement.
{"formula": "Ca2CuTaO6", "space_group": "P2_1/m", "property": "plasma frequency and Fermi velocity", "method": {"name": "r²SCAN", "program": "The DFT code and BoltzTraP2 26.3.1", "known_error": "In our tests on 28 metals, its plasma frequencies missed the measured ones by 13% in the median and were mostly too high, most of all in the magnets Fe and FeSn, at 1.7 and 2.6 times the measured."}, "notes": ["BoltzTraP2 interpolated the bands from 689 irreducible k-points. The sums over the Fermi surface are at 300 K, without spin–orbit coupling. The plasma frequency is Drude's, unscreened. All electrons are taken to have one mean free path λ, which isn't calculated. Correlations that make electrons heavier are left out."], "caution": "Some of these results are doubtful; see the notes after them.", "structure": {"cell": {"a": 5.526, "b": 7.495, "c": 5.807, "beta": 99.09}, "sites": [["Ca", "2e", 0.0077, 0.25, 0.5765], ["Ca", "2e", 0.5347, 0.25, 0.0559], ["Cu", "2a", 0, 0, 0], ["Ta", "2d", 0.5, 0, 0.5], ["O", "2e", 0.0997, 0.25, 0.979], ["O", "2e", 0.3965, 0.25, 0.4683], ["O", "4f", 0.2288, 0.5477, 0.6681], ["O", "4f", 0.2937, 0.5482, 0.1897]], "relaxed_in": "r²SCAN", "starting_structure": "a calculated one from the Alexandria database"}, "values": {"plasma_frequency_eV": 0.32, "rms_fermi_velocity_1e5_m_per_s": 1.15, "resistivity_times_mean_free_path_1e-16_ohm_m2": 625, "lowest_plasma_frequency_eV": 0.26, "highest_plasma_frequency_eV": 0.39, "resistivity_times_mean_free_path_along_best_axis_1e-16_ohm_m2": 433, "resistivity_times_mean_free_path_along_worst_axis_1e-16_ohm_m2": 887}, "ground_state": {"method": "r²SCAN", "program": "dft", "energy_above_hull_meV_per_atom": 97, "magnetic_order": "none"}, "notes_on_the_results": {"notes": ["The plasma frequency is 0.39 eV along [10−1], 0.28 at 4° from [101] and 0.26 along b, with a root mean square of 0.32. On their own k-mesh, these sums have 0.034 states per eV and atom at the Fermi level.", "The resistivity times λ is 433 × 10⁻¹⁶ Ω m² along [10−1], 734 at 3° from [101] and 887 along b, with a harmonic mean of 625.", "In this method it has few carriers, whose number rests on a slight overlap of the bands, so these figures are only rough.", "The remaining notes are on the crystal's structure and ground state.", "The ground state's bands, in r²SCAN, touch or overlap only slightly, and that functional can close a real gap."]}, "run_times": {"this_property": ["r²SCAN single point with band energies, 5 runs (20 atoms, 192 k-points): from 17 s (bands at 256 k-points) to 45 s (bands at 320 k-points) on 16 vCPUs, summing to 2.2 min.", "BoltzTraP2, band interpolation and Boltzmann transport, 3 runs (20 atoms, 3 bands): from 3 s (106 irreducible k-points) to 4 s (689 irreducible k-points) on 4 vCPUs (Intel Xeon), summing to 10 s.", "Together these used 36 vCPU-minutes."]}}